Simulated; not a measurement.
{"film": "amorphous In–Ga–Zn oxide (In:Ga:Zn = 5:1:3)", "defect": "one added H", "series": "Added H atoms in amorphous In–Ga–Zn oxide (In:Ga:Zn = 5:1:3), from site to site", "method": "Plane-wave PAW DFT in our DFT code, at the one k-point (¼, ¼, ¼) and at the film's own fixed lattice. r²SCAN found the structures, with the middle of a smooth cutoff at 330 eV in the searches and then at 540 eV. HSE06, DD-PBE0 and HISS are single points at those structures, at 510 eV. DD-PBE0 has 1/ε∞ = 0.255 of exact exchange, by the film's calculated ε∞, and HISS is a double range-separated hybrid. An even number of electrons was relaxed without spin, and then tested for a lower magnetic state in r²SCAN, but in the hybrids only at saddles with a narrow gap. \"HSE06, relaxed\" is no single point, but has each structure converged again in HSE06. At each charge DFT relaxed starting structures about the site, and for a full shell that stayed there a learned potential proposed more. The lowest form at the site was taken, which needn't be the lowest in the cell. Where hops were searched, it then settled, step by step, into any lower minimum that it reaches with its electrons kept, either over less than 0.2 eV or, if that minimum is no hop away, by a way no higher than its lowest hop. Values are for the settled form unless they say otherwise. H was searched throughout one sphere, of radius 3.5 Å about an O, so its forms lie at different places. At +1 it's a hydroxyl. At −1 it was searched as H⁻ on metal, and separately as a hydroxyl beside two electrons that metals trap within 4.2 Å of the H, and a level takes the lower of those in each method unless it says otherwise. That second search mostly began by drawing two metals together as the O between them made way. It had no learned potential, hops or settling, so how fast its form arises is unknown, and charge 0 wasn't started from it. A formation energy has the Fermi level at the conduction edge, counts O from ½O₂ and H from ½H₂ at rest, and has Kumagai and Oba's correction for a charge's images. A level (q/q′) is the Fermi level at which those charges tie. Levels are counted from the same method's conduction edge in the perfect cell, with its atoms at rest, so a negative one is in the gap and a positive one in the band. That edge is at Γ, from a 2×2×2 mesh. Electrons that spread over more than a quarter of the atoms are the band's, and give no value. Atoms' shares and charges, lengths and harmonic wavenumbers are r²SCAN's. A free energy adds the ideal gas and three modes for each atom that comes or goes, and no other change in the film's vibrations or edges. To see whether the glass itself had relaxed, each full shell's form was undone, with any missing O put back in the best of up to 25 holes. A form one hop away wasn't, and may include such a gain. It's the end of one of the lowest few hops, and others may end lower. In, Ga and Zn count as bonded to O within 2.65, 2.35 and 2.5 Å, and to H within 2.45, 2.2 and 2.25. A bond to O is broken or made if it passes that by 0.15 Å on both sides. Coordinates are in Å from the O, the vacant site, the H or the middle of two H.", "film's_making": "The film is modelled by 6 cubic, periodic and stoichiometric cells of 168 atoms, with no surface and no hydrogen of their own. A learned potential cooled each from a melt, at 10 K/ps from 1,900 to 700 K, at no pressure. 2 more of this film's cells were dropped for beginning to crystallise. r²SCAN relaxed the cells to zero pressure, though a cube keeps a shear stress of about 1 GPa, and aged them: it put a vacancy (neutral, and +2) or a proton at each O, or a hydride beside each metal atom, relaxed, undid that and relaxed again, and kept any form that was over 0.04 eV lower with no O–O or metal–metal bond. A wider search can still find lower ones. A sputtered or ALD film isn't made so, and its structure may differ.", "known_errors": "At 34 sites r²SCAN's search was repeated with twice the effort and another seed. Of their 60 forms, 49 kept their energy within 0.05 eV. Seven came out lower, by up to 0.4 eV (about 30% of r²SCAN's gap), and four higher, by up to 0.75. Forms in five compositions were relaxed again in cells eight times as large, in r²SCAN at the lower cutoff and with no new search. Some bare vacancies then gave their electrons to the band, and fell by 0.4 to 1.5 eV (30% of r²SCAN's gap or more), so the small cell can hold forms that a film wouldn't. They were all three neutral ones whose filled level lay within 0.3 eV of the conduction edge, three of 13 from there to 0.7, and seven of nine at +1 within 0.6, but none of 13 deeper forms. With electrons kept at the defect, 39 levels moved by 0.05 eV (root mean square; 4% of that gap), and 81 formation energies by 0.06, but 20 others, in which more than five atoms move over 0.5 Å, by 0.18 (15%). At the same structures, 16 r²SCAN levels differed in VASP by 0.04 eV, and 40 formation energies by 0.07 (root mean squares; 3 and 5% of the gap). From each method's conduction edge, 29 levels lay on average 0.57 eV higher in r²SCAN than in the RPA with G₀W₀'s edge, and 0.40 higher in HSE06 (19 and 14% of G₀W₀'s gap). DD-PBE0's and HISS's differed from the RPA's by 2 and 5% of it (root mean squares), though their gaps are 17% wider. Those tests were made before the hydroxyl was searched at −1. With about twice the starts its energy stayed within 0.05 eV at 17 of 24 sites, fell at six, by up to 0.3 eV (about 25% of r²SCAN's gap), and rose at one, by 0.4. A site then also starts from the whole cell's other minima, which lowered about one in eight, by a median of 0.3 eV and up to 1.2. Others may be missed by as much. In cells eight times as large, 20 forms with two electrons trapped beside one H were relaxed again too. Five of the nine whose filled level lay over r²SCAN's conduction edge or within 0.3 eV of it gave them to the band, but none of 11 deeper ones. With their electrons kept, their levels moved by 0.05 eV (root mean square; 3% of r²SCAN's gap). With the hydroxyl, 13 r²SCAN levels differed in VASP by 0.02 eV (2% of the gap), and 11 lay on average 0.57 eV over the RPA's, HSE06's 0.36 over, DD-PBE0's 0.04 under and HISS's 0.06 over (19, 12, 1 and 2% of G₀W₀'s gap). The correction for images puts its whole charge at the H, which by a model of two point charges lowers its level by about 0.02 eV.", "lab_check": "We found no measured thermodynamic level or formation energy of this defect in an amorphous film, so those and their trends with composition are unchecked. r²SCAN and HSE06 make H a shallow donor in crystalline ZnO, In₂O₃ and β-Ga₂O₃, as H or muonium is observed to be, while DD-PBE0 and HISS put its (+1/−1) level 0.3 eV under β-Ga₂O₃'s conduction edge. In dense amorphous InGaZnO₄ each method makes the lowest H⁺ stabler than the lowest H⁻ up to the conduction edge, in all eight cells, and in HSE06 no neutral atom was stable at any of 58 sites, as measured carriers and muons imply. A hydroxyl beside two trapped electrons, which was searched after that check, is stabler than the cell's lowest H⁺ at the edge in one of them in DD-PBE0 and HISS, and in none in r²SCAN or HSE06. With no bar set, H⁻'s filled level there (at the 50 or so sites where it stood out from the valence band) was on average 27% shallower in HSE06 than a measured state that grows with H but may be OH's, and 3 to 6% deeper in HISS and DD-PBE0. Five of hydrogen's harmonic wavenumbers in crystalline ZnO and In₂O₃ were 5.3% from measured ones in r²SCAN (root mean square, with the stretches' anharmonicity taken out), which just misses our bar of 5%. HSE06's gap of amorphous InGaZnO₄ is 21% under measured ones, and DD-PBE0's and HISS's are 8 to 9% over.", "cell": {"atoms": "In40 Ga8 Zn24 O96", "side_Å": 12.96, "film's_density_g/cm³": 6.31}, "site": "cell 3, site 105, an O that was chosen at random, apart from its cell's others", "cell's_gap_eV": {"r²SCAN": 0.97, "HSE06": 2.04, "DD-PBE0": 2.78, "HISS": 2.94, "HSE06, relaxed": 2.08}, "calculated_static_permittivity_in_the_correction": 14.3, "charges": [{"charge": "+1", "starting_structures": "54, of which 13 went to another place or bonding", "hydrogen_is": "a hydroxyl", "hydrogen": [{"nearest_O_Å": 0.969, "next_O_Å": 2.45, "between_those_O_Å": 3.23, "nearest_O's_metals": "Zn at 2.25 Å (5 O), In at 2.33 Å (6 O), In at 2.48 Å (5 O)", "Bader_charge_e": 0.56}], "from_the_chosen_site_Å": 2.53, "film's_change": {"furthest_move": "Zn by 1.48 Å", "move_over_0.5_Å": "1 Zn", "bonds_broken": "2 Zn–O", "bonds_made": "1 In–O and 3 Zn–O"}, "atoms_within_3.5_Å_xyz": "H 0.00 0.00 0.00; O -0.12 -0.96 0.06; O 0.06 1.70 -1.77; Zn -1.56 0.68 -1.97; O 2.08 1.85 -0.02; In -0.47 -1.53 2.28; Zn -2.17 -1.74 -0.43; In 0.54 -1.88 -2.16; O -2.89 0.15 -0.58; Ga 0.37 2.93 -0.42; O 1.68 -0.78 2.38; O -0.45 2.72 1.22; Zn 2.56 0.52 -1.53; O -1.40 -1.24 -2.45; Zn 2.13 -2.25 0.84; In 2.87 0.59 1.46; Zn -2.94 0.83 1.17; O -2.03 -0.06 2.57; O 3.23 -0.84 -0.15", "H's_wavenumbers_cm⁻¹": [3701, 772, 642], "formation_energy_eV": {"r²SCAN": -1.52, "HSE06": -1.4, "DD-PBE0": -1.09, "HISS": -1.12, "HSE06, relaxed": -1.34}, "of_which_the_images'_correction_in_r²SCAN_eV": 0.1, "to_add_for_a_free_energy_eV": {"for its H, against 0.05 bar of H₂": {"100 °C": 0.43}}}, {"charge": "0", "searched_without": "any start from the hydroxyl beside trapped electrons, which with one electron may be a form too, and the lowest", "starting_structures": "2, of which 1 gave electrons to the conduction band", "hydrogen_is": "H on metal", "hydrogen": [{"nearest_O_Å": 2.33, "its_metals": "Zn at 1.79 Å (4 O), In at 1.96 Å (5 O)", "Bader_charge_e": -0.18}], "from_the_chosen_site_Å": 3.1, "film's_change": {"furthest_move": "O by 0.15 Å"}, "formation_energy_eV": {"r²SCAN": 1.9, "HSE06": 2.24, "DD-PBE0": 2.25, "HISS": 2.4}}, {"charge": "−1", "searched_as": "H⁻ on metal", "starting_structures": "45, of which 15 gave electrons to the conduction band and 4 went to another place or bonding", "hydrogen_is": "H on metal", "hydrogen": [{"nearest_O_Å": 2.485, "its_metals": "In at 1.78 Å (5 O), Zn at 1.86 Å (4 O)", "Bader_charge_e": -0.39}], "from_the_chosen_site_Å": 3.08, "film's_change": {"furthest_move": "O by 0.26 Å"}, "atoms_within_3.5_Å_xyz": "H 0.00 0.00 0.00; In -0.57 -1.39 -0.96; Zn -1.52 0.97 0.48; O 0.00 2.28 1.00; O 1.63 0.33 1.93; O -2.31 0.07 -1.10; O 1.82 0.84 -1.64; O -0.35 -2.26 1.26; In 1.97 1.86 0.18; Zn 0.34 -1.03 2.54; O -2.16 0.23 2.19; O -0.28 -0.76 -3.12; O 0.96 -2.92 -1.22", "H's_wavenumbers_cm⁻¹": [1600, 905, 643], "highest_filled_Kohn–Sham_level_with_over_8%_on_H,_where_near_or_over_the_valence_edge_eV": {"r²SCAN": -0.53, "HSE06": -1.38, "DD-PBE0": -2.1, "HISS": -2.12, "HSE06, relaxed": -1.48}, "formation_energy_eV": {"r²SCAN": 1.37, "HSE06": 1.23, "DD-PBE0": 0.9, "HISS": 0.82, "HSE06, relaxed": 1.19}, "of_which_the_images'_correction_in_r²SCAN_eV": 0.12, "to_add_for_a_free_energy_eV": {"for its H, against 0.05 bar of H₂": {"100 °C": 0.31, "250 °C": 0.43}}}, {"charge": "−1", "searched_as": "a hydroxyl beside two trapped electrons", "starting_structures": "98, of which 66 gave electrons to the conduction band, 4 went to another place or bonding and 4 trapped their charge elsewhere in the film, but the structure given came from a search of the whole cell, whose runs are in that one's record", "hydrogen_is": "a hydroxyl", "hydrogen": [{"nearest_O_Å": 0.968, "next_O_Å": 2.28, "between_those_O_Å": 3.22, "nearest_O's_metals": "Zn at 2.15 Å (4 O), In at 2.22 Å (6 O), Zn at 2.33 Å (5 O)", "Bader_charge_e": 0.57}], "trapped_electrons": {"of_the_highest_filled_level": "In with 4 O has 27% (and gains 0.74 e)"}, "from_the_chosen_site_Å": 2.81, "film's_change": {"furthest_move": "O by 1.42 Å", "move_over_0.5_Å": "4 O and 1 Zn", "bonds_broken": "2 In–O and 1 Zn–O", "bonds_made": "1 In–O and 4 Zn–O"}, "atoms_within_3.5_Å_xyz": "H 0.00 0.00 0.00; O -0.78 -0.53 0.19; O 1.46 1.72 -0.35; Zn -2.23 0.95 0.78; O 1.36 -0.80 2.14; Zn 2.09 0.47 -1.82; In 2.41 0.73 1.26; In -0.93 -1.58 2.15; Zn 1.69 -2.22 0.56; O -0.42 1.79 -2.21; O 2.75 -0.84 -0.42; O -1.15 2.60 0.76; Ga -0.08 2.94 -0.80; Zn -2.01 0.74 -2.26; Zn -2.63 -1.67 -0.65; In 0.07 -1.94 -2.68; O -3.23 0.28 -0.75; O 0.79 -3.15 -1.10; O -1.82 -1.21 -2.64; O -2.59 -0.14 2.34", "H's_wavenumbers_cm⁻¹": [3683, 677, 649], "trapped_electrons'_Kohn–Sham_level_eV": {"r²SCAN": 0.29, "HSE06": -0.02, "DD-PBE0": -0.64, "HISS": -0.26, "HSE06, relaxed": -0.63}, "formation_energy_eV": {"r²SCAN": 0.74, "HSE06": 0.73, "DD-PBE0": 0.45, "HISS": 0.73, "HSE06, relaxed": 0.65}, "of_which_the_images'_correction_in_r²SCAN_eV": 0.05, "to_add_for_a_free_energy_eV": {"for its H, against 0.05 bar of H₂": {"100 °C": 0.42}}}], "level_(+1/−1)_from_the_conduction_edge_eV": {"r²SCAN": 1.13, "HSE06": 1.07, "DD-PBE0": 0.77, "HISS": 0.92, "HSE06, relaxed": 1.0}, "that_level_with_each_form_at_−1_eV": {"searched as H⁻ on metal": {"r²SCAN": 1.45, "HSE06": 1.32, "DD-PBE0": 1.0, "HISS": 0.97, "HSE06, relaxed": 1.27}, "searched as a hydroxyl beside two trapped electrons": {"r²SCAN": 1.13, "HSE06": 1.07, "DD-PBE0": 0.77, "HISS": 0.92, "HSE06, relaxed": 1.0}}, "stable_charge_at_the_conduction_edge,_before_any_hop": {"r²SCAN": "+1", "HSE06": "+1", "DD-PBE0": "+1", "HISS": "+1", "HSE06, relaxed": "+1"}, "those_methods_agree_on_it": true, "notes": ["At charge +1, the film doesn't go back once the defect is undone, but in r²SCAN stays 0.09 eV over where it began.", "At charge 0, in relaxed HSE06, the electrons lie in the conduction band, so there is no value.", "At charge 0, the program warns of gap_may_close in relaxed HSE06.", "At charge 0, relaxing in HSE06 led to another structure, with a move of 2.0 Å, so that has no value.", "In the second form at −1, in r²SCAN, HSE06 and HISS, the highest filled level lies over the conduction edge or within 0.3 eV of it, so in a larger cell the band may take its electrons.", "In the second form at −1, the film doesn't go back once the defect is undone, but in r²SCAN stays 1.07 eV over where it began."], "note_on_the_runs": "A run of rough relaxations has up to four, with the time of all and the steps of the longest.", "run_times": ["rough r²SCAN relaxations of a search, in our DFT code, 31 runs (168 to 169 atoms): 57 to 570 s each on 8 vCPUs (AMD EPYC, Intel Xeon).", "relaxations with a learned potential, and not DFT, 2 runs (169 atoms): 7 to 9 s each on one shared H100.", "r²SCAN relaxation and single point, in our DFT code, 7 runs (168 to 169 atoms): 143 to 683 s each on 8 vCPUs (AMD EPYC, Intel Xeon).", "single points in HSE06, DD-PBE0, HISS, with the search for lower states, in our DFT code, 4 runs (168 to 169 atoms): 37 to 97 s each on one H200.", "HSE06 relaxation and single point, in our DFT code, 4 runs (168 to 169 atoms): 21 to 58 s each on one H200.", "r²SCAN force constants by finite differences, in our DFT code, 3 runs (169 atoms): 265 to 726 s each on 8 vCPUs (AMD EPYC, Intel Xeon).", "the molecule H₂ in each method, in our DFT code (2 atoms): 44 s on one H200.", "rough r²SCAN relaxations of a search, in our DFT code, 27 runs (168 to 169 atoms): 137 to 3,718 s each on 4 vCPUs (AMD EPYC, Intel Xeon).", "single points in HSE06, DD-PBE0, HISS, with the search for lower states, in our DFT code (169 atoms): 51 s on one H100.", "HSE06 relaxation and single point, in our DFT code (169 atoms): 30 s on one H100.", "single points in r²SCAN, HSE06, DD-PBE0, HISS, with the search for lower states, in our DFT code (168 atoms): 120 s on one H200.", "single points in HSE06, with the search for lower states, in our DFT code (168 atoms): 35 s on one H200."]}